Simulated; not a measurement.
{"formula": "HfZrZn", "space_group": "Fmmm", "property": "electric field gradients and quadrupole couplings", "method": {"name": "r²SCAN", "program": "dft", "known_error": "In our tests on 74 crystals, 83 quadrupole couplings of various elements lay typically 10% from the measured ones, and within 25% four times in five, though small ones can be far off."}, "notes": ["The gradients are for atoms at rest. Vzz is the tensor's principal value of largest size. A coupling is the size of eQVzz/h, for the isotope's tabulated quadrupole moment Q (Stone, IAEA, INDC(NDS)-0833, 2021).", "Spin–orbit coupling is left out, which can move the gradients at and beside Hf. In our tests it moved some heavy elements' by next to nothing, and Bi's in Bi₂Se₃ by over half."], "caution": "Some of these results are doubtful; see the notes after them.", "values": {"sites": {"Hf": {"Vzz_1e21_V_per_m2": 12.5, "asymmetry": 0.57, "isotope": "177Hf", "quadrupole_coupling_size_MHz": 1016, "highest_NQR_line_MHz": 210}, "Zr": {"Vzz_1e21_V_per_m2": -6.99, "asymmetry": 1.0, "isotope": "91Zr", "quadrupole_coupling_size_MHz": 29.8, "highest_NQR_line_MHz": 7.87}, "Zn": {"Vzz_1e21_V_per_m2": 4.93, "asymmetry": 0.16, "Vzz_axis": "along a (towards a neighbouring Zn)", "isotope": "67Zn", "quadrupole_coupling_size_MHz": 14.5, "highest_NQR_line_MHz": 4.34}}}, "structure": {"cell": {"a": 4.854, "b": 9.811, "c": 9.879}, "sites": [["Hf", "8i", 0, 0, 0.1519], ["Zr", "8h", 0, 0.3491, 0], ["Zn", "8f", 0.25, 0.25, 0.25]], "relaxed_in": "r²SCAN", "starting_structure": "a calculated one from the Alexandria database"}, "ground_state": {"method": "r²SCAN", "program": "dft", "energy_above_hull_meV_per_atom": 35, "magnetic_order": "none"}, "notes_on_the_results": {"notes": ["At Hf and Zr, a coarser mesh of k-points may change the gradient by up to a quarter, or by 0.04 × 10²¹ V/m² where it is small.", "Where the asymmetry is near 1, Vzz's sign and axis say little."]}, "run_times": {"this_property": ["r²SCAN single point with electric field gradients, 2 runs (6 atoms): 9 s (1,920 k-points) and 35 s (4,000 k-points) on 16 vCPUs."]}}